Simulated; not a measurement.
{"formula": "La2Be2GeO7", "space_group": "P-42_1m", "property": "Raman spectrum", "method": {"name": "harmonic modes at Γ, from force constants, Born charges and Raman tensors by perturbation theory in r²SCAN, with Placzek's formula for a powder's areas at 532 nm and 300 K, off resonance", "program": "The DFT code, with our own scripts for the modes, their symmetries and their areas", "known_error": "In our tests on 40 insulators, half of 110 measured Raman lines were met within 1.4%, and nine in ten within 7%; the line of largest area was the one that is measured strongest in 8 of 10 crystals (whose spectra we took from memory), and no efficiency was set against a measured one."}, "notes": ["Strongest means of largest area. Widths aren't calculated, and a narrow line may stand taller.", "Only a few kinds of bond are examined in naming a mode's motion, so it may also stretch others.", "Stability away from Γ wasn't calculated.", "The remaining notes are on the crystal's structure and ground state.", "The gap in r²SCAN is typically 20 to 30% too narrow, by our tests."], "structure": {"cell": {"a": 7.682, "c": 4.959}, "sites": [["La", "4e", 0.1608, 0.6608, 0.498], ["Be", "4e", 0.3672, 0.8672, 0.0372], ["Ge", "2a", 0, 0, 0], ["O", "2c", 0, 0.5, 0.8357], ["O", "4e", 0.3577, 0.8577, 0.7191], ["O", "8f", 0.077, 0.1735, 0.803]], "relaxed_in": "r²SCAN", "starting_structure": "a measured one from the Crystallography Open Database"}, "values": {"lines_allowed_by_symmetry": 45, "strongest_line_cm-1": 802, "strongest_line_percent_of_area": 28, "strongest_line_efficiency_1e-9_per_cm_per_sr": 66, "total_efficiency_1e-9_per_cm_per_sr": 240, "lines": [{"frequency_cm-1": 93, "symmetry": "B1", "area_percent_of_strongest": 5, "kinetic_energy_and_motion": "La 95%"}, {"frequency_cm-1": 96, "symmetry": "E", "area_percent_of_strongest": 1, "kinetic_energy_and_motion": "La 86%"}, {"frequency_cm-1": 111, "symmetry": "A1", "area_percent_of_strongest": 2, "kinetic_energy_and_motion": "La 99%"}, {"frequency_cm-1": 140, "symmetry": "E", "area_percent_of_strongest": "<1", "kinetic_energy_and_motion": "La 64%, Ge 21%"}, {"frequency_cm-1": 151, "symmetry": "A1", "area_percent_of_strongest": 1, "kinetic_energy_and_motion": "La 85%"}, {"frequency_cm-1": 167, "symmetry": "E", "area_percent_of_strongest": 1, "kinetic_energy_and_motion": "La 44%, Ge 30%, O 22%"}, {"frequency_cm-1": 175, "symmetry": "B1", "area_percent_of_strongest": "<1", "kinetic_energy_and_motion": "Ge 68%, O 26%"}, {"frequency_cm-1": 191, "symmetry": "B2", "area_percent_of_strongest": "<1", "kinetic_energy_and_motion": "La 47%, Ge 28%, O 25%"}, {"frequency_cm-1": 192, "symmetry": "E", "area_percent_of_strongest": "<1", "kinetic_energy_and_motion": "O 33%, La 33%, Ge 33%"}, {"frequency_cm-1": 220, "symmetry": "B2", "area_percent_of_strongest": "<1", "kinetic_energy_and_motion": "La 80%"}, {"frequency_cm-1": 229, "symmetry": "B1", "area_percent_of_strongest": 43, "kinetic_energy_and_motion": "O 93%"}, {"frequency_cm-1": 235, "symmetry": "E", "area_percent_of_strongest": 3, "kinetic_energy_and_motion": "O 82%"}, {"frequency_cm-1": 268, "symmetry": "E", "area_percent_of_strongest": 26, "kinetic_energy_and_motion": "O 91%"}, {"frequency_cm-1": 273, "symmetry": "A1", "area_percent_of_strongest": "<1", "kinetic_energy_and_motion": "O 82%"}, {"frequency_cm-1": 278, "symmetry": "E", "area_percent_of_strongest": 8, "kinetic_energy_and_motion": "O 90%"}, {"frequency_cm-1": 288, "symmetry": "A1", "area_percent_of_strongest": 8, "kinetic_energy_and_motion": "O 92%"}, {"frequency_cm-1": 292, "symmetry": "B2", "area_percent_of_strongest": "<1", "kinetic_energy_and_motion": "O 58%, Ge 23%"}, {"frequency_cm-1": 303, "symmetry": "E", "area_percent_of_strongest": "<1", "kinetic_energy_and_motion": "O 73%, Ge 24%"}, {"frequency_cm-1": 308, "symmetry": "A1", "area_percent_of_strongest": 4, "kinetic_energy_and_motion": "O 93%"}, {"frequency_cm-1": 332, "symmetry": "E", "area_percent_of_strongest": 4, "kinetic_energy_and_motion": "O 79%"}, {"frequency_cm-1": 346, "symmetry": "B1", "area_percent_of_strongest": 22, "kinetic_energy_and_motion": "O 94%"}, {"frequency_cm-1": 363, "symmetry": "B2", "area_percent_of_strongest": 17, "kinetic_energy_and_motion": "O 94%"}, {"frequency_cm-1": 370, "symmetry": "E", "area_percent_of_strongest": 35, "kinetic_energy_and_motion": "O 85%"}, {"frequency_cm-1": 421, "symmetry": "E", "area_percent_of_strongest": 6, "kinetic_energy_and_motion": "O 76%, Be 18%"}, {"frequency_cm-1": 425, "symmetry": "B2", "area_percent_of_strongest": 4, "kinetic_energy_and_motion": "O 89%"}, {"frequency_cm-1": 436, "symmetry": "B1", "area_percent_of_strongest": 4, "kinetic_energy_and_motion": "O 89%"}, {"frequency_cm-1": 439, "symmetry": "A1", "area_percent_of_strongest": 9, "kinetic_energy_and_motion": "O 99%"}, {"frequency_cm-1": 463, "symmetry": "B2", "area_percent_of_strongest": 1, "kinetic_energy_and_motion": "O 89%"}, {"frequency_cm-1": 479, "symmetry": "E", "area_percent_of_strongest": 4, "kinetic_energy_and_motion": "O 72%, Be 20%"}, {"frequency_cm-1": 528, "symmetry": "E", "area_percent_of_strongest": "<1", "kinetic_energy_and_motion": "O 51%, Be 49%"}, {"frequency_cm-1": 528, "symmetry": "B1", "area_percent_of_strongest": "<1", "kinetic_energy_and_motion": "Be 89%; stretches Be–O"}, {"frequency_cm-1": 597, "symmetry": "B2", "area_percent_of_strongest": "<1", "kinetic_energy_and_motion": "O 95%"}, {"frequency_cm-1": 599, "symmetry": "A1", "area_percent_of_strongest": 9, "kinetic_energy_and_motion": "O 92%"}, {"frequency_cm-1": 608, "symmetry": "E", "area_percent_of_strongest": 2, "kinetic_energy_and_motion": "Be 50%, O 48%"}, {"frequency_cm-1": 706, "symmetry": "A1", "area_percent_of_strongest": 4, "kinetic_energy_and_motion": "Be 78%, O 22%; stretches Be–O"}, {"frequency_cm-1": 714, "symmetry": "B1", "area_percent_of_strongest": "<1", "kinetic_energy_and_motion": "O 85%"}, {"frequency_cm-1": 720, "symmetry": "E", "area_percent_of_strongest": 2, "kinetic_energy_and_motion": "O 68%, Be 25%; stretches Be–O"}, {"frequency_cm-1": 727, "symmetry": "B2", "area_percent_of_strongest": 3, "kinetic_energy_and_motion": "Be 71%, O 28%; stretches Be–O"}, {"frequency_cm-1": 732, "symmetry": "E", "area_percent_of_strongest": 15, "kinetic_energy_and_motion": "O 80%, Ge 16%"}, {"frequency_cm-1": 764, "symmetry": "B2", "area_percent_of_strongest": 1, "kinetic_energy_and_motion": "O 75%"}, {"frequency_cm-1": 802, "symmetry": "A1", "area_percent_of_strongest": 100, "kinetic_energy_and_motion": "O 88%"}, {"frequency_cm-1": 805, "symmetry": "E", "area_percent_of_strongest": "<1", "kinetic_energy_and_motion": "O 57%, Be 36%"}, {"frequency_cm-1": 871, "symmetry": "A1", "area_percent_of_strongest": 9, "kinetic_energy_and_motion": "Be 82%, O 17%; stretches Be–O"}, {"frequency_cm-1": 883, "symmetry": "B2", "area_percent_of_strongest": 1, "kinetic_energy_and_motion": "Be 84%, O 15%; stretches Be–O"}, {"frequency_cm-1": 927, "symmetry": "E", "area_percent_of_strongest": 1, "kinetic_energy_and_motion": "Be 51%, O 48%; stretches Be–O"}], "optical_modes_by_where_symmetry_allows_them": {"Raman": "10A1 + 7B1", "Raman and infrared": "10B2 + 18E", "neither Raman nor infrared": "6A2"}, "mean_electronic_permittivity": 3.66}, "ground_state": {"method": "r²SCAN", "program": "dft", "energy_above_hull_meV_per_atom": 0, "magnetic_order": "none"}, "notes_on_the_results": {"notes": ["In the vibration at 802 cm⁻¹, with the largest move of an atom taken as 0.1 Å, the first-order changes of length include −0.09 to +0.10 Å for Be–O (1.57 to 1.74 Å long, and changing most at 1.58), +0.10 Å for Ge–O (1.76 Å long) and −0.06 to 0.00 Å for La–O (2.40 to 2.69 Å long, and changing most at 2.51).", "For the three strongest lines, the sites with at least 15% of the kinetic energy are: O3 (82%) in the A1 line at 802 cm⁻¹; O2 (75%) and O3 (18%) in the B1 line at 229 cm⁻¹; O3 (56%) and O2 (26%) in the E line at 370 cm⁻¹. An element's sites are numbered in the structure's order.", "Polar modes are given at their transverse frequencies, with only the Raman area that is scattered within about 15 cm⁻¹ of those. Their longitudinal and oblique waves scatter at other frequencies, up to 992 cm⁻¹, and are left out of the lines, the total and the shares."]}, "run_times": {"this_property": ["r²SCAN DFPT Γ-point phonons, permittivity and Born charges with their ground state (24 atoms, 45 k-points, further k-points of its own for the field's response): 57 s on 16 vCPUs (AMD EPYC).", "r²SCAN DFPT Raman tensors and χ⁽²⁾ with their ground state (24 atoms, 16 k-points, 36-point k-mesh for the density and further k-points of its own for the field's response): 51 s on 16 vCPUs (AMD EPYC).", "Together these used 29 vCPU-minutes."]}}